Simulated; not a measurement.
{"material": "amorphous Si₇₉K₂₁ oxide", "nominal_atomic_percent": {"K": 7.82, "O": 62.76, "Si": 29.42}, "how_its_cells_were_made": "The learned potential PET-MAD-S 1.6 cooled 6 melts of about 102 atoms (starting temperature 4200 to 4400 K) at 93 to 97 K/ps, with its pressure corrected to DFT's, to 45% of their starting temperature, and then to 300 K in a few ps. VASP, in r²SCAN+rVV10 without spin, then relaxed each glass's atoms and volume at 0 K. Springs kept the hot anions from pairing. So fast a quench leaves more disorder than a real glass has, and the composition may really crystallise or unmix.", "cell": "Number 3 of 6. One cell's values scatter about the glass's.", "atoms_in_the_cell": {"K": 8, "O": 64, "Si": 30}, "structure": {"method": "A learned potential's quench, last relaxed in r²SCAN+rVV10 by our DFT code.", "cubic_cell_side_angstrom": 11.623, "positions_angstrom": {"K": [[6.79, 9.03, 0.21], [7.48, 4.47, 1.09], [9.32, 11.37, 1.86], [0.96, 10.37, 3.77], [4.34, 5.01, 5.28], [9.01, 7.21, 3.61], [4.82, 7.91, 2.79], [1.55, 11.47, 7.75]], "O": [[5.38, 5.03, 10.92], [3.56, 9.79, 6.24], [3.51, 5.84, 9.45], [4.31, 0.67, 8.49], [1.76, 4.45, 4.52], [7.01, 3.73, 5.74], [1.91, 5.52, 7.38], [11.45, 2.95, 4.38], [1.39, 7.34, 9.25], [2.5, 1.64, 10.15], [4.62, 0.38, 11.07], [11.28, 4.03, 7.16], [5.0, 1.83, 3.78], [6.79, 5.33, 3.63], [8.84, 9.94, 7.55], [7.12, 0.14, 3.66], [10.73, 2.12, 8.74], [3.53, 11.35, 4.22], [10.27, 7.02, 0.77], [0.25, 6.64, 4.81], [6.54, 10.94, 8.42], [8.62, 0.66, 9.04], [2.0, 3.06, 6.55], [1.37, 3.74, 9.15], [5.29, 0.12, 6.17], [4.85, 2.78, 9.86], [5.69, 9.75, 4.57], [9.91, 1.86, 6.21], [1.3, 8.59, 6.24], [2.91, 3.99, 11.29], [10.87, 8.86, 2.67], [11.17, 6.95, 7.4], [0.81, 5.63, 0.18], [7.32, 2.73, 3.21], [10.67, 6.31, 9.89], [4.92, 10.21, 1.38], [10.93, 8.86, 9.22], [7.43, 3.36, 10.52], [9.16, 4.18, 4.07], [10.3, 2.83, 1.95], [10.58, 9.54, 0.15], [3.49, 0.83, 1.83], [0.56, 2.79, 11.55], [1.88, 6.31, 2.6], [7.5, 9.23, 2.68], [10.86, 11.37, 9.91], [10.69, 11.05, 6.19], [3.31, 6.46, 0.41], [8.29, 10.03, 5.08], [3.36, 7.46, 4.85], [1.09, 8.09, 0.83], [6.6, 1.84, 7.55], [8.61, 9.95, 10.06], [10.1, 4.44, 11.59], [10.45, 0.48, 3.84], [9.83, 1.76, 11.24], [6.06, 1.07, 1.49], [0.82, 1.19, 5.59], [3.41, 7.62, 7.55], [10.29, 8.55, 5.68], [11.3, 5.05, 2.9], [8.71, 3.56, 7.72], [2.42, 2.14, 3.88], [6.24, 4.31, 8.3]], "Si": [[9.53, 9.94, 6.07], [1.79, 6.63, 1.02], [10.26, 9.89, 10.25], [1.24, 4.05, 7.56], [10.14, 2.9, 7.41], [2.95, 8.28, 6.11], [9.98, 1.13, 9.76], [5.7, 0.52, 7.67], [7.15, 3.36, 7.33], [10.85, 0.85, 5.3], [3.57, 1.16, 3.42], [11.12, 8.4, 1.22], [3.79, 5.31, 10.94], [4.54, 10.64, 5.28], [1.81, 3.06, 10.55], [1.37, 2.74, 4.99], [4.77, 0.1, 1.05], [2.56, 6.58, 8.42], [10.64, 2.96, 0.37], [10.87, 5.85, 11.43], [6.1, 3.84, 9.91], [7.51, 4.05, 4.2], [11.43, 7.35, 8.93], [7.16, 10.14, 3.91], [10.51, 3.69, 3.33], [0.96, 5.61, 3.76], [8.12, 10.78, 8.71], [11.6, 7.67, 6.01], [6.4, 1.43, 3.04], [4.1, 1.38, 9.94]]}}, "density": {"method": "The volume that VASP's r²SCAN+rVV10 gave after the learned potential's quench.", "known_error": "It was 4% from the measured density (root mean square) in 45 oxide glasses and dense films.", "g_per_cm3": 2.3}, "thermal_conductivity": {"method": "Calculated by the harmonic theory of Allen and Feldman, in r²SCAN+rVV10 without spin, by our plane-wave PAW DFT code. That relaxed the cell's atoms again at its volume, to 0.003 eV/Å, and found its force constants by perturbation theory, at 500 eV and Γ. They were interpolated to 4×4×4 wavevectors, with the long-ranged forces of the Born charges. A mode's diffusivity sums its couplings to the others by the heat flux, and we gave that sum's delta function a Gaussian's standard deviation of 1.4 meV, which is four spacings of the lower half of the modes. The modes have Bose–Einstein statistics, and the structure is frozen at every temperature. Anharmonicity, the long free paths of sound waves, any electrons' heat and a film's interfaces are left out.", "known_error": "It usually reads low, and it failed its check on films. For about 55 bulk oxide glasses at room temperature, it gave a median 0.8 of the measured value, and 0.65 to 1.1 for eight in ten. About a quarter of those were measured as diffusivities, which we multiplied by our own heat capacities. For 19 oxide and nitride films the median was 0.8 too, but that range was 0.5 to 1.6, and it predicted the changes between one laboratory's films no better than assuming none. In–Zn and In–Ga–Zn oxides read 0.45 to 0.75, and no oxide of Hf or Zr could be checked. Other temperatures are nearly unchecked, and the cold values can be much lower still, as Si₃N₄'s was at 100 K.", "at_300_k_w_per_m_k": 0.719, "along_x_y_and_z_at_300_k_w_per_m_k": [0.656, 0.696, 0.803], "by_temperature_w_per_m_k": {"100 K": 0.369, "150 K": 0.502, "200 K": 0.596, "250 K": 0.666, "300 K": 0.719, "400 K": 0.793, "500 K": 0.84, "600 K": 0.872}}, "dielectric_response": {"method": "Perturbation theory in r²SCAN+rVV10 by our DFT code, on a shifted 2×2×2 mesh, with the ions' part from the harmonic modes at Γ. One soft mode can dominate that part in a cell.", "known_error": "These weren't themselves checked against measurements. In 356 oxide cells both constants were a median 2% above those of a method in VASP, whose static constant erred by about 25% against measured oxides. That one was 1.6 to 1.8 times too high for five of nine films with much La or Zr, and only 0.4 to 0.6 of the four highest measured constants, those of Nb₂O₅, SrTa₂O₆, LaLuO₃ and a bismuth borate.", "electronic_dielectric_constant": 2.19, "static_dielectric_constant": 5.15, "mean_born_charges_e": {"K": 1.18, "O": -1.61, "Si": 3.13}}, "run_times": ["r²SCAN+rVV10 relaxation, perturbation theory with a field and Allen–Feldman sums in our DFT code (102 atoms): 497 s on 16 vCPUs (AMD EPYC)."]}